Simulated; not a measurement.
{"formula": "CaAl12O19", "space_group": "P6_3/mmc", "property": "Seebeck coefficient against doping and temperature", "of": {"carriers": "electrons"}, "method": {"name": "Boltzmann equation at a constant relaxation time, on HSE06's bands with spin–orbit coupling, as our own script fitted them to its levels and r²SCAN's", "program": "The DFT code and BoltzTraP2 26.3.1", "known_error": "In our only tests with gaps over 1 eV in r²SCAN, on three oxides and TiCoSb, whose gaps reach 2.2 eV, it fell short of all 14 measured coefficients, typically by a third. Our checks add no k-points between the lines that a note describes, so a value can occasionally be off by several times what they show, above all where many bands cross near an edge, as in a supercell."}, "notes": ["Each mass is that of one parabolic band with as many electrons and the same conductivity or Seebeck coefficient.", "The values without an axis are for grains of all orientations side by side.", "While one sign of carrier conducts, the coefficient depends on how the relaxation time changes with energy, and not on its length. The second set of values has scattering in proportion to the density of states, which in doped crystals missed measurements by more, nearly always falling short, and sometimes had the wrong sign.", "The highest power factor is sought among the dopings of 10¹⁷ to 10²¹ per cm³ that give the coefficient the carriers' own sign, and leave the Fermi level within 0.5 eV of the gap.", "Doping only moves the Fermi level in the static crystal's bands, which is crude at 10²¹ per cm³. Phonon drag and polarons are left out, and whether the crystal can be so doped or so heated isn't calculated.", "The remaining notes are on the crystal's structure and ground state.", "The gap in r²SCAN is typically 20 to 30% too narrow, by our tests."], "structure": {"cell": {"a": 5.562, "c": 21.819}, "sites": [["Ca", "2c", "1/3", "2/3", 0.25], ["Al", "2a", 0, 0, 0], ["Al", "2b", 0, 0, 0.25], ["Al", "4f", "1/3", "2/3", 0.5283], ["Al", "4f", "1/3", "2/3", 0.6912], ["Al", "12k", 0.1683, 0.3366, 0.1095], ["O", "4e", 0, 0, 0.1501], ["O", "4f", "1/3", "2/3", 0.0546], ["O", "6h", 0.8184, 0.6368, 0.25], ["O", "12k", 0.155, 0.31, 0.5523], ["O", "12k", 0.4966, 0.9932, 0.1494]], "relaxed_in": "r²SCAN", "starting_structure": "a calculated one from the Materials Project"}, "values": {"net_doping_per_cm3": [1e+18, 1e+19, 1e+20, 1e+21], "seebeck_coefficient_microvolt_per_K": {"300 K": [-383, -194, -59, null], "600 K": [-473, -279, -109, null], "900 K": [-526, -329, -148, null]}, "seebeck_coefficient_with_scattering_by_density_of_states_microvolt_per_K": {"300 K": [-337, -153, -33, null], "600 K": [-423, -230, -68, null], "900 K": [-473, -277, -101, null]}, "seebeck_coefficient_by_axis_microvolt_per_K": {"a": {"300 K": [-384, -196, -62, null], "600 K": [-477, -283, -116, null], "900 K": [-534, -337, -158, null]}, "c": {"300 K": [-380, -192, null, null], "600 K": [null, null, null, null], "900 K": [null, null, null, null]}}, "conductivity_over_relaxation_time_1e18_per_ohm_m_s": {"300 K": [0.066, 0.65, 6.1, null], "600 K": [0.063, 0.62, 5.8, null], "900 K": [0.059, 0.59, 5.5, null]}, "conductivity_over_relaxation_time_by_axis_1e18_per_ohm_m_s": {"a": {"300 K": [0.072, 0.71, 6.8, null], "600 K": [0.07, 0.69, 6.7, null], "900 K": [0.068, 0.67, 6.5, null]}, "c": {"300 K": [0.053, 0.52, null, null], "600 K": [null, null, null, null], "900 K": [null, null, null, null]}}, "fermi_level_above_the_conduction_band_bottom_eV": {"300 K": [-0.05, 0.02, 0.17, null], "600 K": [-0.16, -0.03, 0.16, null], "900 K": [-0.28, -0.1, 0.13, null]}, "conductivity_mass_in_electron_masses": {"300 K": [0.43, 0.43, 0.47, null], "600 K": [0.45, 0.45, 0.48, null], "900 K": [0.48, 0.48, 0.51, null]}, "seebeck_mass_in_electron_masses": {"300 K": [0.42, 0.42, 0.43, null], "600 K": [0.43, 0.43, 0.43, null], "900 K": [0.43, 0.43, 0.43, null]}, "highest_power_factor_over_relaxation_time_1e10_W_per_m_K2_s": {"300 K": 2.7, "600 K": 7.2, "900 K": 12}, "doping_at_that_power_factor_per_cm3": {"300 K": 3e+19, "600 K": 6e+19, "900 K": 1e+20}, "seebeck_coefficient_at_that_power_factor_microvolt_per_K": {"300 K": -130, "600 K": -141, "900 K": -151}, "gap_of_these_bands_eV": 6.39}, "ground_state": {"method": "r²SCAN", "program": "dft", "energy_above_hull_meV_per_atom": 3, "magnetic_order": "none"}, "notes_on_the_results": {"notes": ["The bands are r²SCAN's, corrected by a fit to HSE06's own levels at 32 k-points. Near the edges the fit misses a point that is left out of it by about 3 meV, on average.", "The bands have a gap of 6.39 eV, against a gap of 5.42 eV in r²SCAN with spin–orbit coupling.", "The sums count the calculated bands' states within 1.2 eV of the band edges, with BoltzTraP2's limit on the Fermi function's argument (fd._FD_XMAX) set to 60. For the second set, our script finds the mean squared velocity at each energy in bins of 0.005 meV, on up to eight randomly shifted k-meshes.", "BoltzTraP2 interpolated the bands from 117 k-points that symmetry leaves distinct, and misses further points near the edges by about 1 meV. The crystal's lattice planes lie up to 21.8 Å apart, so each k-point near a band edge was put on a line of 16 across the zone, at right angles to those planes. As a check, the sums were repeated with lines of half as many, and with a Fourier series that is smoother from one line to the next, each time with other random shifts. That changes the given tables of Seebeck coefficients and conductivities by 4% or less, with a coefficient's size taken as at least 86 μV/K and at most 500. Any that it changes by over 5%, or doesn't give, is null, as is an axis's coefficient wherever its conductivity is. So is any mass or power factor that rests on one, or itself changes by over 10%, or whose best doping isn't settled.", "A Seebeck coefficient is also null where the Fermi level would lie over 0.5 eV beyond the gap, which wasn't calculated."]}, "run_times": {"this_property": ["r²SCAN+SOC single point with band energies, 6 runs (64 atoms, 32 k-points): from 40 s (bands at 3 k-points) to 4.4 min (bands at 47 k-points) on 16 vCPUs, summing to 11 min.", "Gaussian-process model of a hybrid's correction to the bands, 3 runs: 1 s each on 4 vCPUs (AMD EPYC), summing to 3 s.", "HSE06+SOC single point with band energies, 5 runs (64 atoms, 9 k-points, light settings): from 8.1 min (bands at 5 k-points) to 12 min (bands at 6 k-points) on 8 vCPUs (AMD EPYC), summing to 53 min.", "BoltzTraP2, band interpolation and Boltzmann transport, 3 runs (64 atoms, 18 bands): from 25 s (65 irreducible k-points) to 54 s (117 irreducible k-points) on 4 vCPUs (Intel Xeon), summing to 2.1 min.", "Together these used 10 vCPU-hours."]}}